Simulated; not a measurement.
{"formula": "BaTiF6", "space_group": "R-3m", "property": "point defect", "of": {"defect": "Ta on Ti's site"}, "method": {"name": "DD-RSH-CAM supercell at one k-point, with the atoms held where r²SCAN left them after a search in PBEsol, and corrected for its size", "program": "Our DFT code for the hybrid's energies, with VASP 6.6.1 for the search and the defect's orbitals, our DFT code for the band gap and the permittivities, and pydefect 0.10.1 for the correction", "known_error": "Seventeen donors' levels were 0.19 eV from measured ones on average, but the six deeper than 0.1 eV were 0.4 off and the worst 1.7. Those checks against measurement, and any on this hybrid's levels in the notes, took its energies from VASP, and weren't repeated with our DFT code's, which are used here."}, "notes": ["Charges from +1 to −1 were calculated, in a supercell of 64 atoms whose images lie 9.8 Å apart. There, at one mean-value k-point, away from Γ, VASP relaxed nine defect structures with PBEsol, and then, with r²SCAN, the best at each charge that the defect held. A relaxation stops, often at its first step in the second functional, once it is predicted to gain under 4 meV more in the first or 8 meV in the second, and that gain is counted. One that runs out of steps may have up to 50 meV left. The size correction (after Kumagai and Oba) uses a static permittivity of 9.7 to 12.2 by axis.", "Only the nearest neighbours are listed, so longer bonds may be left out.", "Spin–orbit coupling is left out, though it is strong in the 5d shell of Ta, so any level or spin that involves that shell is less sure.", "The remaining notes are on the crystal's structure and ground state.", "The gap of a halide in r²SCAN is typically 25 to 35% too narrow, by our tests."], "caution": "Some of these results are doubtful; see the notes after them.", "values": {"host_band_gap_eV": 10.6, "stable_charges": [1, 0], "further_charges_may_be_stable": true, "transition_levels": [{"charges": "+1/0", "above_valence_band_eV": 8.09, "below_conduction_band_eV": 2.51}]}, "structure": {"cell": {"a": 7.408, "c": 7.224}, "sites": [["Ba", "3a", 0, 0, 0], ["Ti", "3b", 0, 0, 0.5], ["F", "18h", 0.1163, 0.8837, 0.6562]], "relaxed_in": "r²SCAN", "starting_structure": "a calculated one from the Materials Project"}, "ground_state": {"method": "r²SCAN", "program": "our DFT code", "energy_above_hull_meV_per_atom": 0, "magnetic_order": "none"}, "notes_on_the_results": {"notes": ["VASP then ran DD-RSH-CAM on two of the defect's structures and on the perfect cell, with the atoms held. Those are the states that were stable in r²SCAN or might become so, with any other spin that lay lowest in PBEsol but that neither of the two could hold, and the hybrid hasn't tested any other charge. The valence-band top is the perfect cell's highest level, moved by r²SCAN's step from its k-point to the true top, and the gap of 10.6 eV is DD-RSH-CAM's by our DFT code. DD-RSH-CAM's share of exact exchange falls from 100% at short range to 40% at long range, which is the inverse of the crystal's electronic permittivity, and is half way between at 0.3 Å. Where a band edge is made of d levels whose shell isn't full, DD-RSH-CAM's gap can be far too wide: by 1 to 3 eV in the monoxides from MnO to NiO (Liu et al., 2020, J. Phys.: Condens. Matter 32, 015502). In our tests it is 0.7 eV too wide in TiO₂, whose shell is empty, and in LiCoO₂, whose cobalt has no moment, it is 6.5 eV where HSE06 gives 4.2. Our DFT code then ran each of VASP's DD-RSH-CAM supercells again, with its own PAW files, starting from VASP's spins, and sought no other spin. The hybrid's energies and forces, the potentials for its size corrections and the perfect cell's levels are all our DFT code's. VASP's runs give only the shapes and heights of the defect's orbitals, which decide whether a state counts, and the atoms' shares of the spin.", "As the Fermi level rises through the gap, the defect's charge goes from +1 to 0. (+1/0) lies 8.09 eV above the valence-band top and 2.51 eV below the conduction-band bottom. No negative state was found to be stable in the gap (but no starting structure put a second electron into the first one's distortion).", "Counting from the valence-band top, the study from r²SCAN's energies, in HSE06's gap of 6.7 eV, has (+1/0) at 5.16 eV. That puts (+1/0) 1.55 eV below HSE06's conduction-band bottom. That study's energy at a charge of 0 isn't plain r²SCAN's, whose self-interaction tends to spread a carrier. The trapped electron's energy is taken from its orbital, as calculated in the same structure without that carrier. That study's figures are by VASP.", "At a charge of +1, it has 6 F at 1.91 Å, where Ti had 6 F at 1.87 Å. At a charge of 0, with one unpaired electron and 95% of the atoms' spin on one Ti, it has 6 F at 1.90 Å, where Ti had 6 F at 1.87 Å.", "At a charge of 0, DD-RSH-CAM leaves a force of 0.9 eV/Å, net of any in the perfect cell, on an atom, so that state might gain up to some tenths of an eV by relaxing. With self-interaction taken out, the study in r²SCAN traps an electron 1.55 eV from the conduction-band bottom, at a charge of 0. Methods can differ by half an eV or more on such a carrier, even on one structure.", "Where Ta has a partly filled d or f shell, its levels are less sure, since its structures and spins come from semilocal functionals, and a hybrid too can misplace such a shell. At a charge of −1 the extra electrons spread widely from each of the search's usual starting structures that settled in PBEsol, whose conduction band lies too low. So three distorted starting structures were relaxed again at a k-point where that band lies 0.07 eV higher. None gave a settled structure with those electrons localised in the gap. A DX centre isn't ruled out."]}, "run_times": {"this_property": ["Our DFT code, r²SCAN DFPT permittivity and Born charges with their ground state (8 atoms, 100 k-points, further k-points of its own for the field's response): 10 s on 4 vCPUs (AMD EPYC).", "Our DFT code, RPA@r²SCAN dielectric matrix at one q-point with its ground state (8 atoms, 2×2×2 k-mesh, 1,027 empty bands, 150 eV screening cutoff): 9 s on 16 vCPUs (AMD EPYC).", "Our DFT code, DD-RSH-CAM single point (8 atoms, 54 k-points): 14 s on 16 vCPUs (AMD EPYC).", "Our DFT code, DD-RSH-CAM's screened stand-in single point with band energies (8 atoms, 54 k-points, bands at 1 k-point): 19 s on 16 vCPUs (AMD EPYC).", "Our DFT code, r²SCAN single point (8 atoms, 100 k-points): 6 s on 4 vCPUs (AMD EPYC).", "Our DFT code, HSE06 single point with band energies (8 atoms, 54 k-points, bands at 1 k-point): 15 s on 16 vCPUs (AMD EPYC).", "Our DFT code, r²SCAN single point with band energies (8 atoms, 160 k-points, bands at 4 k-points): 6 s on 4 vCPUs (AMD EPYC).", "Our DFT code, r²SCAN DFPT Γ-point phonons, permittivity and Born charges with their ground state (8 atoms, 100 k-points, further k-points of its own for the field's response): 16 s on 16 vCPUs (AMD EPYC).", "pydefect, finite-size charge corrections, 16 runs: 2 to 3 s each on 4 vCPUs (AMD EPYC), summing to 35 s.", "Our DFT code, DD-RSH-CAM single point of a supercell, 3 runs (64 atoms, 1 k-point): from 2.2 min to 32 min (spin-polarised) on 4 vCPUs (Intel Xeon), summing to 41 min.", "Its runs, timed or not, include those on the perfect crystal, and the semilocal search for the defect's structures."]}}